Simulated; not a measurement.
{"formula": "TiV2Ga", "space_group": "Ama2", "property": "electric field gradients and quadrupole couplings", "method": {"name": "r²SCAN", "program": "dft", "known_error": "In our tests on 74 crystals, none a known magnet or with a U, 83 quadrupole couplings lay typically 10% from the measured ones, but small ones can be far off, and in four salts with nearly degenerate d orbitals Fe's Mössbauer splittings were mostly 1.6 to 3 times too large."}, "notes": ["The gradients are for atoms at rest. Vzz is the tensor's principal value of largest size. A coupling is the size of eQVzz/h, for the isotope's tabulated quadrupole moment Q (Stone, IAEA, INDC(NDS)-0833, 2021). A site's number counts its element's sites in the structure's order.", "The gradients are those of the magnetic state, whose order, uneven filling of the orbitals or slight distortion can give a site a gradient or an asymmetry that the structure's symmetry forbids. Where it makes a site's atoms differ, the largest is given. An NQR line leaves out the hyperfine field of that order, which would split it.", "The remaining notes are on the crystal's structure and ground state.", "r²SCAN can give a metal moments that are too large, or that the real one lacks, and can choose the wrong order."], "caution": "Some of these results are doubtful; see the notes after them.", "values": {"sites": {"Ti": {"Vzz_1e21_V_per_m2": 2.81, "asymmetry": 0.33, "isotope": "49Ti", "quadrupole_coupling_size_MHz": 16.8, "highest_NQR_line_MHz": 3.56}, "V1": {"Vzz_1e21_V_per_m2": 1.47, "asymmetry": 0.15, "isotope": "51V", "quadrupole_coupling_size_MHz": 1.85, "highest_NQR_line_MHz": 0.395}, "V2": {"Vzz_1e21_V_per_m2": 3.58, "asymmetry": 0.43, "isotope": "51V", "quadrupole_coupling_size_MHz": 4.5, "highest_NQR_line_MHz": 0.945}, "Ga": {"Vzz_1e21_V_per_m2": 0.72, "asymmetry": 0.25, "Vzz_axis": "at 45° to its shortest bond (to V)", "isotope": "69Ga", "quadrupole_coupling_size_MHz": 2.98, "highest_NQR_line_MHz": 1.51}}}, "structure": {"cell": {"a": 4.871, "b": 6.969, "c": 6.968}, "sites": [["Ti", "4b", 0.25, 0.129, 0], ["V", "4a", 0, 0, 0.3784], ["V", "4b", 0.25, 0.3786, 0.2544], ["Ga", "4b", 0.25, 0.2476, 0.6262]], "relaxed_in": "r²SCAN", "starting_structure": "a calculated one from the Open Quantum Materials Database"}, "ground_state": {"method": "r²SCAN", "program": "dft", "energy_above_hull_meV_per_atom": 44, "magnetic_order": "antiferromagnetic"}, "notes_on_the_results": {"notes": ["By Löwdin's projections, Ga's p orbital along the axis of Vzz holds 0.99 electrons, and the two across it 0.99 each on average. These counts move charge from anions to cations, so they compare only between sites with like neighbours, and to about 0.03 electron. In our tests an imbalance of under 0.2 electron followed the gradient poorly.", "At Ti, V1 and V2, a coarser mesh of k-points may change the gradient by up to a quarter, or by 0.04 × 10²¹ V/m² where it is small.", "The remaining notes are on the crystal's structure and ground state.", "In its magnetic order, a distortion strains the crystal by up to 1.6% and shifts atoms by up to 0.05 Å, which is averaged out in the structure that is given."]}, "run_times": {"this_property": ["r²SCAN single point with electric field gradients, 2 runs (16 atoms, spin-polarised): 60 s (396 k-points) and 4.1 min (780 k-points) on 16 vCPUs (AMD EPYC).", "r²SCAN single point (16 atoms, 396 k-points, spin-polarised): 2.4 min on 16 vCPUs (AMD EPYC).", "Together these used 2.0 vCPU-hours."]}}